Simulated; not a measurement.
{"formula": "Sr2HoMoO6", "space_group": "P2_1/c", "property": "infrared spectrum", "method": {"name": "r²SCAN+U (U = 2.7 eV on Mo), from the harmonic vibrations at Γ and the Born charges, with those charges from Berry phases, and with the electronic permittivity in HSE06", "program": "our DFT code", "known_error": "In our tests of r²SCAN on 200 measured infrared and Raman lines of 41 crystals, half of the frequencies were within 1.6% and nine in ten within 7%, soft ones worst, but no intensity was compared with a measurement; none of those tests used our PAW files with 4f in the core or was on a magnet."}, "notes": ["In our tests HSE06's electronic permittivity was 5% below the measured one in MnO, and 7 to 25% below PBEsol+U's in four oxides.", "By symmetry, the optical modes are 12Ag + 12Bg, seen in Raman spectra alone; and 17Au + 16Bu, seen in infrared spectra alone.", "Only a few kinds of bond are examined in naming a mode's motion, so it may also stretch others.", "The lines are at their harmonic, transverse frequencies. Stability away from Γ wasn't calculated. Intensities are areas, averaged over directions and for a mole of the formula as it's written. A relative one has the largest as 100, and is null where symmetry forbids the line. Brackets give the direction of the field that is absorbed. Only the main shares of the kinetic energy are given.", "The remaining notes are on the crystal's structure and ground state.", "Ho is calculated as trivalent, with its 4f electrons held in the core, so their moment and levels are left out. Its PAW file is pslibrary's, regenerated with an added f projector that was set by agreement with VASP.", "The gap in r²SCAN+U may be too narrow, but a U on Mo or W can also open a gap in a crystal that is really a metal.", "r²SCAN+U can choose the wrong magnetic order, or give one to a crystal that really has none.", "A U can give moments to a compound with one d electron that really has none, as it does the metal SrVO₃, and VO₂, whose ions really pair."], "caution": "Some of these results are doubtful; see the notes after them.", "values": {"infrared_active_lines": 33, "strongest_line_cm-1": 516, "its_intensity_km_per_mol": 1658, "total_intensity_km_per_mol": 12138, "highest_polar_longitudinal_frequency_cm-1": 731, "lines": [{"frequency_cm-1": 81, "symmetry": "Au (∥ b)", "relative_intensity": 5, "raman_active": false, "kinetic_energy": "Ho 46%, Sr 40%"}, {"frequency_cm-1": 86, "symmetry": "Bu (⊥ b)", "relative_intensity": 3, "raman_active": false, "kinetic_energy": "Sr 55%, Ho 35%"}, {"frequency_cm-1": 98, "symmetry": "Au (∥ b)", "relative_intensity": 2, "raman_active": false, "kinetic_energy": "Sr 60%, Mo 23%, O 16%"}, {"frequency_cm-1": 98, "symmetry": "Ag", "relative_intensity": null, "raman_active": true, "kinetic_energy": "Sr 74%, O 26%"}, {"frequency_cm-1": 109, "symmetry": "Ag", "relative_intensity": null, "raman_active": true, "kinetic_energy": "Sr 64%, O 36%"}, {"frequency_cm-1": 110, "symmetry": "Au (∥ b)", "relative_intensity": 0, "raman_active": false, "kinetic_energy": "Sr 57%, Ho 25%"}, {"frequency_cm-1": 110, "symmetry": "Bg", "relative_intensity": null, "raman_active": true, "kinetic_energy": "Sr 97%"}, {"frequency_cm-1": 111, "symmetry": "Bu (⊥ b)", "relative_intensity": 6, "raman_active": false, "kinetic_energy": "Mo 36%, Ho 27%, Sr 25%"}, {"frequency_cm-1": 121, "symmetry": "Au (∥ b)", "relative_intensity": 0, "raman_active": false, "kinetic_energy": "Ho 70%, Mo 21%"}, {"frequency_cm-1": 125, "symmetry": "Bu (⊥ b)", "relative_intensity": 10, "raman_active": false, "kinetic_energy": "Sr 51%, O 22%, Ho 20%"}, {"frequency_cm-1": 129, "symmetry": "Ag", "relative_intensity": null, "raman_active": true, "kinetic_energy": "Sr 93%"}, {"frequency_cm-1": 139, "symmetry": "Bg", "relative_intensity": null, "raman_active": true, "kinetic_energy": "Sr 91%"}, {"frequency_cm-1": 139, "symmetry": "Bu (⊥ b)", "relative_intensity": 6, "raman_active": false, "kinetic_energy": "Sr 61%, Ho 23%"}, {"frequency_cm-1": 141, "symmetry": "Au (∥ b)", "relative_intensity": 12, "raman_active": false, "kinetic_energy": "Sr 64%, Ho 17%"}, {"frequency_cm-1": 144, "symmetry": "Bg", "relative_intensity": null, "raman_active": true, "kinetic_energy": "O 89%", "motion": "turns MoO₆ groups"}, {"frequency_cm-1": 151, "symmetry": "Bg", "relative_intensity": null, "raman_active": true, "kinetic_energy": "Sr 61%, O 39%"}, {"frequency_cm-1": 163, "symmetry": "Bg", "relative_intensity": null, "raman_active": true, "kinetic_energy": "O 69%, Sr 31%", "motion": "turns MoO₆ groups"}, {"frequency_cm-1": 165, "symmetry": "Au (∥ b)", "relative_intensity": 35, "raman_active": false, "kinetic_energy": "O 41%, Ho 29%, Mo 15%"}, {"frequency_cm-1": 169, "symmetry": "Ag", "relative_intensity": null, "raman_active": true, "kinetic_energy": "Sr 61%, O 39%"}, {"frequency_cm-1": 175, "symmetry": "Bu (⊥ b)", "relative_intensity": 42, "raman_active": false, "kinetic_energy": "O 45%, Ho 37%"}, {"frequency_cm-1": 191, "symmetry": "Bu (⊥ b)", "relative_intensity": 39, "raman_active": false, "kinetic_energy": "Ho 48%, O 44%"}, {"frequency_cm-1": 199, "symmetry": "Au (∥ b)", "relative_intensity": 0, "raman_active": false, "kinetic_energy": "O 58%, Ho 22%"}, {"frequency_cm-1": 205, "symmetry": "Bu (⊥ b)", "relative_intensity": 13, "raman_active": false, "kinetic_energy": "O 40%, Mo 25%, Ho 24%"}, {"frequency_cm-1": 206, "symmetry": "Au (∥ b)", "relative_intensity": 21, "raman_active": false, "kinetic_energy": "O 36%, Ho 34%, Mo 29%"}, {"frequency_cm-1": 228, "symmetry": "Ag", "relative_intensity": null, "raman_active": true, "kinetic_energy": "O 97%", "motion": "turns MoO₆ groups"}, {"frequency_cm-1": 242, "symmetry": "Au (∥ b)", "relative_intensity": 6, "raman_active": false, "kinetic_energy": "O 79%", "motion": "bends MoO₆ groups"}, {"frequency_cm-1": 242, "symmetry": "Bu (⊥ b)", "relative_intensity": 11, "raman_active": false, "kinetic_energy": "O 75%, Mo 16%", "motion": "bends MoO₆ groups"}, {"frequency_cm-1": 247, "symmetry": "Au (∥ b)", "relative_intensity": 0, "raman_active": false, "kinetic_energy": "O 83%", "motion": "bends MoO₆ groups"}, {"frequency_cm-1": 254, "symmetry": "Ag", "relative_intensity": null, "raman_active": true, "kinetic_energy": "O 96%", "motion": "turns MoO₆ groups"}, {"frequency_cm-1": 271, "symmetry": "Bu (⊥ b)", "relative_intensity": 3, "raman_active": false, "kinetic_energy": "O 76%", "motion": "bends MoO₆ groups"}, {"frequency_cm-1": 274, "symmetry": "Au (∥ b)", "relative_intensity": 13, "raman_active": false, "kinetic_energy": "O 72%, Mo 17%", "motion": "bends MoO₆ groups"}, {"frequency_cm-1": 275, "symmetry": "Bg", "relative_intensity": null, "raman_active": true, "kinetic_energy": "O 93%", "motion": "turns MoO₆ groups"}, {"frequency_cm-1": 294, "symmetry": "Ag", "relative_intensity": null, "raman_active": true, "kinetic_energy": "O 99%", "motion": "bends MoO₆ groups"}, {"frequency_cm-1": 307, "symmetry": "Bu (⊥ b)", "relative_intensity": 25, "raman_active": false, "kinetic_energy": "O 83%", "motion": "bends MoO₆ groups"}, {"frequency_cm-1": 314, "symmetry": "Au (∥ b)", "relative_intensity": 45, "raman_active": false, "kinetic_energy": "Mo 53%, O 38%", "motion": "bends MoO₆ groups"}, {"frequency_cm-1": 327, "symmetry": "Bu (⊥ b)", "relative_intensity": 47, "raman_active": false, "kinetic_energy": "Mo 51%, O 41%", "motion": "bends MoO₆ groups"}, {"frequency_cm-1": 329, "symmetry": "Bg", "relative_intensity": null, "raman_active": true, "kinetic_energy": "O 99%", "motion": "bends MoO₆ groups"}, {"frequency_cm-1": 342, "symmetry": "Bu (⊥ b)", "relative_intensity": 67, "raman_active": false, "kinetic_energy": "O 54%, Mo 41%", "motion": "bends MoO₆ groups"}, {"frequency_cm-1": 360, "symmetry": "Bg", "relative_intensity": null, "raman_active": true, "kinetic_energy": "O 99%", "motion": "bends MoO₆ groups"}, {"frequency_cm-1": 376, "symmetry": "Bu (⊥ b)", "relative_intensity": 11, "raman_active": false, "kinetic_energy": "O 66%, Mo 28%", "motion": "bends MoO₆ groups"}, {"frequency_cm-1": 382, "symmetry": "Ag", "relative_intensity": null, "raman_active": true, "kinetic_energy": "O 100%", "motion": "bends MoO₆ groups"}, {"frequency_cm-1": 387, "symmetry": "Au (∥ b)", "relative_intensity": 4, "raman_active": false, "kinetic_energy": "O 66%, Mo 28%", "motion": "bends MoO₆ groups"}, {"frequency_cm-1": 400, "symmetry": "Ag", "relative_intensity": null, "raman_active": true, "kinetic_energy": "O 100%", "motion": "bends MoO₆ groups"}, {"frequency_cm-1": 421, "symmetry": "Bg", "relative_intensity": null, "raman_active": true, "kinetic_energy": "O 100%", "motion": "bends MoO₆ groups"}, {"frequency_cm-1": 437, "symmetry": "Au (∥ b)", "relative_intensity": 0, "raman_active": false, "kinetic_energy": "O 84%", "motion": "bends MoO₆ groups"}, {"frequency_cm-1": 508, "symmetry": "Bu (⊥ b)", "relative_intensity": 80, "raman_active": false, "kinetic_energy": "O 96%", "motion": "stretches Mo–O antisymmetrically"}, {"frequency_cm-1": 510, "symmetry": "Au (∥ b)", "relative_intensity": 0, "raman_active": false, "kinetic_energy": "O 88%", "motion": "stretches Mo–O antisymmetrically"}, {"frequency_cm-1": 512, "symmetry": "Bu (⊥ b)", "relative_intensity": 15, "raman_active": false, "kinetic_energy": "O 93%", "motion": "stretches Mo–O antisymmetrically"}, {"frequency_cm-1": 516, "symmetry": "Au (∥ b)", "relative_intensity": 100, "raman_active": false, "kinetic_energy": "O 96%", "motion": "stretches Mo–O antisymmetrically"}, {"frequency_cm-1": 530, "symmetry": "Bu (⊥ b)", "relative_intensity": 94, "raman_active": false, "kinetic_energy": "O 96%", "motion": "stretches Mo–O antisymmetrically"}, {"frequency_cm-1": 531, "symmetry": "Au (∥ b)", "relative_intensity": 16, "raman_active": false, "kinetic_energy": "O 90%", "motion": "stretches Mo–O antisymmetrically"}, {"frequency_cm-1": 545, "symmetry": "Ag", "relative_intensity": null, "raman_active": true, "kinetic_energy": "O 100%", "motion": "stretches Mo–O antisymmetrically"}, {"frequency_cm-1": 558, "symmetry": "Bg", "relative_intensity": null, "raman_active": true, "kinetic_energy": "O 100%", "motion": "stretches Mo–O antisymmetrically"}, {"frequency_cm-1": 585, "symmetry": "Ag", "relative_intensity": null, "raman_active": true, "kinetic_energy": "O 100%", "motion": "stretches Mo–O antisymmetrically"}, {"frequency_cm-1": 693, "symmetry": "Bg", "relative_intensity": null, "raman_active": true, "kinetic_energy": "O 99%", "motion": "stretches Mo–O antisymmetrically"}, {"frequency_cm-1": 761, "symmetry": "Bg", "relative_intensity": null, "raman_active": true, "kinetic_energy": "O 100%", "motion": "stretches Mo–O"}, {"frequency_cm-1": 787, "symmetry": "Ag", "relative_intensity": null, "raman_active": true, "kinetic_energy": "O 100%", "motion": "stretches Mo–O symmetrically"}]}, "structure": {"cell": {"a": 5.764, "b": 5.803, "c": 10.098, "beta": 125.07}, "sites": [["Sr", "4e", 0.2524, 0.0351, 0.7476], ["Ho", "2a", 0, 0, 0], ["Mo", "2d", 0.5, 0, 0.5], ["O", "4e", 0.1906, 0.0194, 0.262], ["O", "4e", 0.2578, 0.6962, 0.0379], ["O", "4e", 0.3502, 0.2297, 0.0373]], "relaxed_in": "r²SCAN+U (U = 2.7 eV on Mo)", "starting_structure": "a calculated one from the Open Quantum Materials Database"}, "ground_state": {"method": "r²SCAN+U", "program": "our DFT code", "energy_above_hull_meV_per_atom": 0, "magnetic_order_without_4f_moments": "ferromagnetic"}, "notes_on_the_results": {"notes": ["The second strongest line, at 530 cm⁻¹, is 94% as strong as the strongest, so a small error could make them change places.", "The Born charges, as means over directions and each element's atoms, are 2.50 for Sr, 4.77 for Ho, 6.50 for Mo and −2.71 for O. A line's dipole needn't follow from the mean Born charges, since their principal values run from −4.83 to −1.62 for O."]}, "run_times": {"this_property": ["Our DFT code, r²SCAN+U finite-difference Γ-point phonons with their ground state (20 atoms, 90 k-points, spin-polarised): 33 min on 16 vCPUs (Intel Xeon).", "Our DFT code, r²SCAN+U single point with Berry-phase polarisation, 31 runs (20 atoms, 245 k-points, spin-polarised): 42 s to 3.0 min each on 16 vCPUs, summing to 52 min.", "Our DFT code, HSE06 single point (20 atoms, 36 k-points, spin-polarised): 4.4 min on 16 vCPUs (AMD EPYC).", "Our DFT code, HSE06 DFPT permittivity and Born charges with their ground state (20 atoms, 36 k-points, 144-point k-mesh for the field's response in a reduced basis, 2×2×2 k-mesh for the exact exchange in that response, spin-polarised): 2.6 h on 32 vCPUs (Intel Xeon).", "Together these used 107 vCPU-hours."]}}